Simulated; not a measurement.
{"formula": "Ba2LaNbO6", "space_group": "C2/m", "property": "point defect", "of": {"defect": "Nb vacancy"}, "method": {"name": "DD-RSH-CAM supercell at one k-point, with the atoms held where r²SCAN left them after a search in PBEsol, and corrected for its size", "program": "VASP 6.6.1, with our DFT code for the band gap and the permittivities, and pydefect 0.10.1 for the correction"}, "notes": ["Charges from +3 to −5 were calculated, in a supercell of 60 atoms whose images lie 10.5 Å apart. There, at one mean-value k-point, away from Γ, VASP relaxed 77 defect structures with PBEsol, and then, with r²SCAN, the best at each charge that the defect held. A relaxation stops, often at its first step in the second functional, once it is predicted to gain under 4 meV more in the first or 8 meV in the second, and that gain is counted. One that runs out of steps may have up to 50 meV left. The size correction (after Kumagai and Oba) uses a static permittivity of 35 to 61 by axis.", "The remaining notes are on the crystal's structure and ground state.", "In a wide-gap oxide of Ti, V, Nb, Ta, Mo or W, the gap in r²SCAN is typically 0 to 15% below the measured edge of absorption, by our tests."], "caution": "Some of these results are doubtful; see the notes after them.", "structure": {"cell": {"a": 10.529, "b": 6.092, "c": 6.171, "beta": 125.13}, "sites": [["Ba", "4i", 0.2478, 0, 0.7407], ["La", "2a", 0, 0, 0], ["Nb", "2d", 0, 0.5, 0.5], ["O", "4i", 0.2738, 0, 0.2012], ["O", "8j", 0.0402, 0.2687, 0.3152]], "relaxed_in": "r²SCAN", "starting_structure": "a measured one from the Crystallography Open Database"}, "values": {"host_band_gap_eV": 5.74, "stable_charges": null, "transition_levels": [{"charges": "+3/+2", "above_valence_band_eV": null, "below_conduction_band_eV": null}, {"charges": "+2/-1", "above_valence_band_eV": null, "below_conduction_band_eV": null}, {"charges": "-1/-3", "above_valence_band_eV": null, "below_conduction_band_eV": null}, {"charges": "-3/-5", "above_valence_band_eV": 3.14, "below_conduction_band_eV": 2.6}]}, "ground_state": {"method": "r²SCAN", "program": "our DFT code", "energy_above_hull_meV_per_atom": 0, "magnetic_order": "none"}, "notes_on_the_results": {"notes": ["VASP then ran DD-RSH-CAM on nine of the defect's structures and on the perfect cell, with the atoms held. Those are the states that were stable in r²SCAN or might become so, and the hybrid hasn't tested any other charge. The valence-band top is the perfect cell's highest level, moved by r²SCAN's step from its k-point to the true top, and the gap of 5.7 eV is DD-RSH-CAM's by our DFT code. DD-RSH-CAM's share of exact exchange falls from 100% at short range to 22% at long range, which is the inverse of the crystal's electronic permittivity, and is half way between at 0.3 Å. Where a band edge is made of d levels whose shell isn't full, DD-RSH-CAM's gap can be far too wide: by 1 to 3 eV in the monoxides from MnO to NiO (Liu et al., 2020, J. Phys.: Condens. Matter 32, 015502). In our tests it is 0.7 eV too wide in TiO₂, whose shell is empty, and in LiCoO₂, whose cobalt has no moment, it is 6.5 eV where HSE06 gives 4.2.", "The study in r²SCAN has these doubts. The closed shell at a charge of +1 came out unstable beside a stable open one, from whose structure it wasn't started. So a lower form or spin of it may have been missed, and its energy and levels aren't settled. The hybrid ran only on its structures, so a level beside a charge of +1 isn't settled here either.", "As the Fermi level rises through the gap, the defect's charge seems to go from +3 to +2, then −1, then −3, then −5. (+3/+2) isn't settled, and came out 1.86 eV above the valence-band top and 3.88 eV below the conduction-band bottom. (+2/−1) isn't settled, and came out 2.53 eV above the valence-band top and 3.21 eV below the conduction-band bottom. It takes more than one electron at once (negative U), and there the charge +1 lies 0.57 eV higher and 0 lies 0.30 eV higher. (−1/−3) isn't settled: at a charge of −2, its hole might trap itself in so polar a crystal, and no distortion that would trap it was calculated. Whatever that state's energy, the charges −1 and −3 cross 2.92 eV above the valence-band top and 2.82 eV below the conduction-band bottom. The charge of −1 may not be stable at all, since the state at a charge of −2 may lie lower. (−3/−5) lies 3.14 eV above the valence-band top and 2.60 eV below the conduction-band bottom. It takes more than one electron at once (negative U), and there the charge −4 lies 0.50 eV higher.", "Counting from the valence-band top, the study from r²SCAN's energies, in HSE06's gap of 4.6 eV, has (+3/+2) at 1.08 eV; (+2/0) at 1.65 eV; (0/−1) at 1.70 eV; (−1/−3) unsettled at 2.04 eV; (−3/−5) at 2.35 eV. That puts (+3/+2) 3.50 eV, (+2/0) 2.94 eV, (0/−1) 2.88 eV and (−3/−5) 2.23 eV below HSE06's conduction-band bottom. Not all of that study's levels are settled.", "At a charge of −5, its 6 nearest O (at first 2.01 Å away) move about 0.3 Å outwards. At a charge of −3, one O atom nearby moves 1.0 Å, and then has 1 O at 1.48 Å, while 3 other O atoms move 0.5 to 0.9 Å. At a charge of −1, one O atom nearby moves 1.2 Å, and then has 1 O at 1.49 Å, while 2 other O atoms move 0.9 Å, and 4 atoms have between them formed 2 O–O bonds of 1.49 Å. At a charge of +2, with one unpaired electron and 78% of the atoms' spin on one O, one O atom nearby moves 2.6 Å, into the empty site, and then has 2 O at 1.42 Å, and 5 atoms have between them formed 3 O–O bonds of 1.42 to 1.47 Å. At a charge of +3, one O atom nearby moves 2.5 Å, into the empty site, and then has 3 O at 1.46 Å, and 6 atoms have between them formed 4 O–O bonds of 1.45 to 1.48 Å.", "At a charge of +3, DD-RSH-CAM leaves a force of 2.1 eV/Å, net of any in the perfect cell, on an atom, so that state might gain up to some tenths of an eV by relaxing.", "At a charge of −1 at least one starting structure didn't settle, or rearranged the whole cell, and is left out. At a charge of −3 or above, the vacancy's holes can bond the anions around it in many ways. So further starting structures brought those anions together, or moved one towards the empty site. The most promising new structures, if any, were also relaxed in r²SCAN, and count where it finds them clearly lower. A still lower one isn't ruled out. At a charge of −5 the correction for the cell's size is 2.5 eV. It takes the charge as a point, and hasn't been tested here at so high a charge, so what rests on that state is less sure than usual.", "At a charge of +3 it has in effect become O on Nb's site beside a vacancy of O. No barrier to that change was calculated, so a plain vacancy may persist, with other levels. Only the nearest neighbours are listed, so longer bonds may be left out."], "on_the_method": {"known_error": "This sort of defect wasn't checked systematically, but donors' levels deeper than 0.1 eV were 0.4 eV from measured ones on average, and anion vacancies' 0.2 eV."}}, "run_times": {"this_property": ["Our DFT code, r²SCAN DFPT permittivity and Born charges with their ground state (10 atoms, 60 k-points, further k-points of its own for the field's response): 10 s on 16 vCPUs (AMD EPYC).", "Our DFT code, RPA@r²SCAN dielectric matrix at one q-point with its ground state (10 atoms, 4 k-points, 675 empty bands, 150 eV screening cutoff): 11 s on 16 vCPUs (AMD EPYC).", "Our DFT code, DD-RSH-CAM single point (10 atoms, 3×3×3 k-mesh): 16 s on 16 vCPUs (AMD EPYC).", "Our DFT code, DD-RSH-CAM's screened stand-in single point with band energies (10 atoms, 3×3×3 k-mesh, bands at 6 k-points): 63 s on 16 vCPUs (Intel Xeon).", "Our DFT code, r²SCAN single point (10 atoms, 60 k-points): 10 s on 4 vCPUs (Intel Xeon).", "Our DFT code, HSE06 single point with band energies (10 atoms, 3×3×3 k-mesh, bands at 6 k-points): 24 s on 16 vCPUs (AMD EPYC).", "Our DFT code, r²SCAN single point with band energies (10 atoms, 5×5×5 k-mesh, bands at 4 k-points): 19 s on 4 vCPUs (Intel Xeon).", "Our DFT code, r²SCAN DFPT Γ-point phonons, permittivity and Born charges with their ground state (10 atoms, 60 k-points, further k-points of its own for the field's response): 18 s on 16 vCPUs (AMD EPYC).", "pydefect, finite-size charge corrections, 105 runs: 1 to 5 s each on 4 vCPUs, summing to 4.0 min.", "Its runs, timed or not, include those on the perfect crystal, and the semilocal search for the defect's structures."]}}